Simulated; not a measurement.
{"formula": "Ti3O3N2", "space_group": "Cm", "property": "point defect", "of": {"defect": "C on O's site", "site": ["O", "2a", 0.1121, 0, 0.1842]}, "method": {"name": "HSE06 supercell at one k-point, with the atoms held where r²SCAN left them after a search in PBEsol, and corrected for its size", "program": "VASP 6.6.1, with our DFT code for the band gap and the permittivities, and pydefect 0.10.1 for the correction"}, "notes": ["In such a compound of Ti, HSE06's gap may be too wide as well as too narrow, and the levels' depths err with it.", "The remaining notes are on the crystal's structure and ground state.", "The gap in r²SCAN is typically 20 to 30% too narrow, by our tests."], "caution": "Some of these results are doubtful; see the notes after them.", "values": {"host_band_gap_eV": 2.98, "stable_charges": null, "transition_levels": [{"charges": "+4/-2", "above_valence_band_eV": null, "below_conduction_band_eV": null}]}, "structure": {"cell": {"a": 9.812, "b": 3.777, "c": 9.899, "beta": 90.57}, "sites": [["Ti", "2a", 0, 0, 0], ["Ti", "2a", 0.0079, 0, 0.3932], ["Ti", "2a", 0.0652, 0, 0.6951], ["Ti", "2a", 0.675, 0, 0.1936], ["Ti", "2a", 0.7204, 0, 0.4966], ["Ti", "2a", 0.73, 0, 0.8882], ["O", "2a", 0.1121, 0, 0.1842], ["O", "2a", 0.5503, 0, 0.0184], ["O", "2a", 0.6155, 0, 0.6898], ["O", "2a", 0.8186, 0, 0.3256], ["O", "2a", 0.909, 0, 0.8215], ["O", "2a", 0.9099, 0, 0.559], ["N", "2a", 0.1694, 0, 0.8663], ["N", "2a", 0.1708, 0, 0.5209], ["N", "2a", 0.5591, 0, 0.3649], ["N", "2a", 0.8192, 0, 0.0599]], "relaxed_in": "r²SCAN", "starting_structure": "a calculated one from the Alexandria database"}, "ground_state": {"method": "r²SCAN", "program": "our DFT code", "energy_above_hull_meV_per_atom": 36, "magnetic_order": "none"}, "notes_on_the_results": {"notes": ["Charges from +4 to −2 were calculated, in a supercell of 80 atoms whose images lie 9.8 Å apart. There, at one mean-value k-point, away from Γ, VASP relaxed 26 defect structures with PBEsol, and then, with r²SCAN, the best at each charge that the defect held. A relaxation stops, often at its first step in the second functional, once it is predicted to gain under 4 meV more in the first or 8 meV in the second, and that gain is counted. One that runs out of steps may have up to 50 meV left. The size correction (after Kumagai and Oba) uses a static permittivity of 26 to 57 by axis. Of three sites it is on the one that is lowest at a charge of −2, by 0.11 and 1.17 eV in PBEsol. Its other charges were started only there, and on another site its levels may differ. Of the six sites that O has, only three were calculated.", "VASP then ran HSE06 on eight of the defect's structures and on the perfect cell, with the atoms held. Those are the states that were stable in r²SCAN or might become so, and the hybrid hasn't tested any other charge. The valence-band top is the perfect cell's highest level, moved by r²SCAN's step from its k-point to the true top, and the gap of 3.0 eV is HSE06's by our DFT code.", "As the Fermi level rises through the gap, the defect's charge seems to go from +4 to −2. (+4/−2) isn't settled: at a charge of +2, a further electron may well be held like the one before it, but this method can't show by how much. The charge of −2 may not be stable at all, since the state at a charge of +2 may lie lower.", "Counting from the valence-band top, the study from r²SCAN's energies, in the same gap, has (+4/−2) at 2.11 eV.", "At a charge of −2, it has 4 Ti at 1.95 to 2.13 Å, where O had 4 Ti at 1.99 to 2.32 Å. At a charge of +4, it has 2 N at 1.30 Å, where O had 4 Ti at 1.99 to 2.32 Å (of which 4 Ti are now 2.48 to 4.13 Å away), and lies 1.9 Å off the site.", "These further numbers aren't settled. By HSE06's own states, at +4, +3, +2, +1, 0, −1 and −2, (+4/−2) lies 0.71 eV below the conduction-band bottom, and (+3/+2) lies 0.32 eV inside the conduction band.", "No charge more positive than +4 was calculated, though it may reach one, so a level may be missing. Only the nearest neighbours are listed, so longer bonds may be left out.", "The remaining notes are on the crystal's structure and ground state.", "Another structure of this formula, one from the Materials Project in space group Cm too but with its atoms arranged differently, lies 26 meV per atom below the crystal."], "on_the_method": {"known_error": "Only two deep acceptors' levels were checked, which were 0.06 and 0.13 eV deeper than measured."}}, "run_times": {"this_property": ["Our DFT code, r²SCAN single point (16 atoms, 48 k-points): 12 s on 4 vCPUs (AMD EPYC).", "Our DFT code, HSE06 single point with band energies (16 atoms, 60 k-points, bands at 4 k-points): 2.1 min on 16 vCPUs (AMD EPYC).", "Our DFT code, r²SCAN single point with band energies (16 atoms, 108 k-points, bands at 4 k-points): 21 s on 4 vCPUs (AMD EPYC).", "Our DFT code, r²SCAN DFPT Γ-point phonons, permittivity and Born charges with their ground state (16 atoms, 80 k-points, further k-points of its own for the field's response): 61 s on 16 vCPUs (AMD EPYC).", "pydefect, finite-size charge corrections, 40 runs: 2 to 3 s each on 4 vCPUs, summing to 90 s.", "Its runs, timed or not, include those on the perfect crystal, and the semilocal search for the defect's structures."]}}